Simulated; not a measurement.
{"step": "NH2NH* → NH2N* + H*", "face": "Ru(0001)", "about": "Part of a network of reactions for the thermal atomic layer deposition of Ru on itself. The slab was cut from the crystal at rev-vdW-DF2's lattice (a = 2.711, c = 4.276 Å), and is 6.4 Å thick, with its lowest 50% of atoms held. In rev-vdW-DF2's tests of this slab with Cl, CO and an adatom, a finer k-mesh than the energies' moved an energy of adsorption by up to 0.01 eV (0.5%), a wider cell (where the site was the same) by 0.01 eV (0.6%), and more held layers by 0.07 eV (3.3%), where the percentages are of those energies' mean size.", "method": "Plane-wave PAW DFT in our DFT code. rev-vdW-DF2 made the structures and vibrations, from starts that learned potentials proposed, and r²SCAN+rVV10, optB88-vdW and RPBE are single points on those structures. optB88-vdW is close kin to rev-vdW-DF2, so their agreement shows little, and RPBE has no dispersion, so it binds large fragments too weakly. A star marks what is adsorbed. Each fragment is alone in its cell on a clean face, where a film that grows is crowded and rough. Energies are electronic, with no zero-point energy unless they say so. The slab is Ru64, with its lowest 32 atoms held, in a cell of 1.02 nm² by 22.5 Å, with a dipole correction. Its k-mesh is 2×2 shifted for structures and 3×3 shifted for energies, which are extrapolated from a Gaussian smearing of 0.2 eV. Each energy had a search for lower electronic states. rev-vdW-DF2's also tested for a magnet, and the other methods have spin only where it found one. Wavenumbers are with the slab held still, so by the reduced mass the stretch of a bond to one of its atoms is too low, by up to about half where that atom is much the lighter. Reactants and products are each at their lowest found, and apart, from runs that aren't among those timed here. Atoms count as bonded within 1.22 times the sum of their covalent radii plus 0.1 Å, and hollows of different stacking aren't told apart.", "search": "The learned potential PET-MAD began 18 scans and 40 guesses with the bonds half made, and refined the lowest, which it also tried at 24 other places. Another learned potential climbed from 32 copies of the lowest tops. DFT tried 4 of the lowest paths, and a lower one may exist. Moves between sites and conformers are taken to be faster than the step. One calculator jumped between all these structures, which is the likely cause of any warning on its trajectory's energy.", "known_errors": ["Against 15 barriers of small molecules on Ru, Rh, Ir and NiAl, derived from measurements (three are those of functionals that match molecular beams, one of them RPBE), the mean absolute error was 0.41 eV (46% of the mean size) in rev-vdW-DF2, 0.50 (55%) in r²SCAN+rVV10, 0.35 (39%) in optB88-vdW and 0.16 (18%) in RPBE. On average rev-vdW-DF2 put the 7 from the gas 0.56 eV (77%) too low, the 5 splittings on the surface 0.29 eV (31%) too low and the 3 recombinations 0.28 eV (22%) too high. In rev-vdW-DF2, 29 differences between them of over 0.2 eV (0.87 on average) were 58% off, and 86% had the right sign. So rev-vdW-DF2 missed our pass mark (0.2 eV and 25%, with differences under 50% off and 85% right in sign). RPBE met it. Trends between faces are barely tested. No measured case had a halogen, a precursor or a large ligand, or was on Mo or a silicide.", "A random 162 steps were searched again on PET-MAD alone, about three times as hard and from another seed. In rev-vdW-DF2 its top was over 0.1 eV lower (about 14% of a typical barrier) in 24, and that much higher in 11. Only 10 of the lower ones were converged saddles that lead to the products, and those were at most 0.5 eV lower.", "As a test of the program alone, VASP made r²SCAN+rVV10 single points on the same structures for 1099 steps of smaller fragments without spin. Its barriers differed from our DFT code's by a mean 0.004 eV (0.6% of their mean size), and by at most 0.03."], "outcome": "The top is a saddle that was converged on DFT's forces, with a negative curvature along its mode. DFT relaxations from its two sides gave the structures before and after it. Those could stop at 0.05 eV/Å, so either may be a shelf and no true minimum.", "top_above_the_reactants_eV": {"rev-vdW-DF2": 1.28, "r²SCAN+rVV10": 1.33, "optB88-vdW": 1.32, "RPBE": 1.3, "range": "0.05 eV, 4% of their mean size (0.05 eV without RPBE)"}, "reaction_energy_eV": {"rev-vdW-DF2": -0.19, "r²SCAN+rVV10": -0.27, "optB88-vdW": -0.12, "RPBE": -0.12, "range": "0.15 eV, 86% of their mean size (0.15 eV without RPBE)", "signs": "agree"}, "rates": {"about": "By transition-state theory, at kT/h over the highest in free energy of the top and the two sides, with no tunnelling, diffusion or count of equivalent paths. Where two fragments meet, a constant is per site, and is to be multiplied by both coverages. The adsorbate's atoms vibrate harmonically on a rigid slab, with imaginary modes and those under 50 cm⁻¹ raised to that, which understates the entropy of what is loosely bound.", "°C": [200, 300, 400], "forward": {"rev-vdW-DF2_zero_point_change_to_the_top_eV": -0.21, "rev-vdW-DF2_prefactor_over_the_top_at_300_°C_per_s": "1.8e+13", "log10_rate_constant_per_s": {"rev-vdW-DF2": [1.7, 3.8, 5.3], "r²SCAN+rVV10": [1.2, 3.4, 4.9], "optB88-vdW": [1.4, 3.5, 5.0], "RPBE": [1.5, 3.7, 5.2], "range": [0.5, 0.4, 0.4], "range_without_RPBE": [0.5, 0.4, 0.4]}}, "backward": {"rev-vdW-DF2_zero_point_change_to_the_top_eV": -0.04, "rev-vdW-DF2_prefactor_over_the_top_at_300_°C_per_s": "1.3e+13", "log10_rate_constant_per_s": {"rev-vdW-DF2": [-2.2, 0.5, 2.4], "r²SCAN+rVV10": [-3.6, -0.6, 1.5], "optB88-vdW": [-1.8, 0.8, 2.7], "RPBE": [-1.7, 0.9, 2.8], "range": [1.9, 1.5, 1.3], "range_without_RPBE": [1.8, 1.4, 1.2]}}}, "in_rev-vdW-DF2": {"apart": {"NH2NH*": "N to 2 Ru; N to 1 Ru", "H*": "H to 3 Ru", "NH2N*": "N to 3 Ru; N to 1 Ru"}, "along_the_path": {"before": {"eV_against_the_top_on_the_structures_mesh": -1.29, "parting_N1–H2_Å": 1.03, "bonded": "N to 2 Ru; N to 1 Ru"}, "top": {"eV_against_the_top_on_the_structures_mesh": 0.0, "parting_N1–H2_Å": 1.47, "bonded": "N to 2 Ru; H to 1 Ru; N to 1 Ru"}, "after": {"eV_against_the_top_on_the_structures_mesh": -1.42, "parting_N1–H2_Å": 3.13, "bonded": "N to 3 Ru; H to 3 Ru; N to 1 Ru"}}, "at_the_top": {"bonds_to_the_slab_Å": {"N1–Ru(s)": [2.02, 2.1], "H2–Ru(s)": [1.71], "N3–Ru(s)": [2.14]}, "own_bonds_Å": {"N1–N3": 1.45, "N3–H4": 1.03, "N3–H5": 1.03}, "bader_charge_e": -0.38, "bader_charges_e": {"N1": -0.56, "H2": 0.08, "N3": -0.69, "H4": 0.39, "H5": 0.4}, "work_function_eV": {"clean": 5.3, "with_it": 4.58}, "d_band_centre_of_the_bonded_atoms_when_clean_eV": -1.46, "largest_move_of_a_slab_atom_Å": 0.12, "wavenumbers_cm-1": "1251i 176 199 343 363 414 506 603 811 1038 1166 1525 1651 3267 3365", "structure_Å": "N1 0.00 0.00 1.59; H2 1.30 -0.65 1.76; N3 0.09 1.38 2.03; H4 0.96 1.54 2.55; H5 -0.73 1.60 2.62; Ru(s) -1.33 -0.31 0.10; Ru(s) 1.43 -0.30 0.09; Ru(s) 0.06 2.13 0.03"}}, "run_times": ["a search for a fragment's poses with the learned potential PET-MAD (69 atoms): 149 s on 16 vCPUs (AMD EPYC).", "a search for a step's saddles with the learned potential PET-MAD (69 atoms): 463 s on 16 vCPUs (AMD EPYC).", "rev-vdW-DF2 search for a saddle and its ends in our DFT code, with the learned potential PET-MAD choosing the steps, 2 runs (69 atoms): 581 to 712 s each on 16 vCPUs (AMD EPYC).", "rev-vdW-DF2 relaxation of a slab in our DFT code (64 atoms): 29 s on 16 vCPUs (AMD EPYC).", "rev-vdW-DF2 single point on a slab in our DFT code, with a search for lower electronic states, 3 runs (64 to 69 atoms): 16 to 310 s each on 16 vCPUs (AMD EPYC).", "r²SCAN+rVV10 single point on a slab in our DFT code, with a search for lower electronic states, 2 runs (64 to 69 atoms): 120 to 130 s each on 16 vCPUs (AMD EPYC).", "optB88-vdW single point on a slab in our DFT code, with a search for lower electronic states, 2 runs (64 to 69 atoms): 32 to 70 s each on 16 vCPUs (AMD EPYC).", "RPBE single point on a slab in our DFT code, with a search for lower electronic states, 2 runs (64 to 69 atoms): 24 to 49 s each on 16 vCPUs (AMD EPYC).", "searches for saddles and their ends with a learned potential, and not DFT (69 atoms): 16 s on one shared H100.", "rev-vdW-DF2 force constants of an adsorbate by finite differences in our DFT code (69 atoms): 390 s on 16 vCPUs (AMD EPYC)."]}